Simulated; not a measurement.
{"material": "amorphous Si₇₂Al₂₃Ge₅ oxide", "family": "silicate glasses and oxynitrides", "design": {"base": "Si", "second": "Ge", "second_percent": 5, "third": "Al", "third_percent": 23, "fourth": null, "fourth_percent": 0, "nitrogen": 0}, "nominal_atomic_percent": {"Al": 7.97, "Ge": 1.73, "O": 65.34, "Si": 24.96}, "method": "One cell of this glass, which learned potentials quenched from the melt and DFT then relaxed. One cell's values scatter about the glass's. Springs kept the hot anions from pairing. So fast a quench leaves more disorder than a real glass has, and the composition may really crystallise or unmix. VASP then calculated the cells in r²SCAN+rVV10 at one k-point, without spin. A cell counts as relaxed if no force is over 0.15 eV/Å. A learned potential proposes how the ions follow a strain or a field, and directions in which it slides are pinned. That can leave one cell's modulus a fifth too high. The moduli are Voigt's averages, an upper bound. Neighbours are counted within 1.32 times the cation's usual distance to its three nearest anions, and their means are over the cations. The mean bond length averages each kind of bond's median. The formation energy is from the elements' crystals and molecules, whose runs had their own cutoff and k-meshes, with no correction. The electrons' responses are plain r²SCAN's. The spectrum is of independent electrons on a finer mesh, with the empty bands raised by HSE06's shift. Tauc's line is fitted where α is 30,000 to 200,000 per cm, and no gap is given where it ends well below the cells' lowest transitions. The index is at 633 nm, from ε∞ in a finite field, with that spectrum's dispersion.", "check_against_measurements": {"summary": "Against measurements on dense films and bulk glasses of oxides and oxynitrides, this method's mean error, and its root-mean-square error in a change, were: density 1% low and 5% (45 cases); Young's modulus 18% low and 21% (29 cases); index 1% high and 3% (34 cases); dielectric constant κ 3% low and 37% (76 cases); Tauc gap 13% low and 23% (31 cases, and 1 with no value). Over amorphous materials of all sorts, they were 1% high and 2% for 50 bond lengths, and 1% high and 13% for 53 coordination numbers. No formation energy or thermal conductivity was compared.", "properties": {"density": {"bar": "met", "least_change_taken_as_resolved": "12%"}, "Young's modulus": {"bar": "missed, with an error in a change of 21% (23% among films), against a bar of 11% and 64% for predicting no change", "least_change_taken_as_resolved": "26%"}, "refractive index": {"bar": "missed, with an error in a change of 4.1% among films, against a bar of 3.5% and 19% for predicting no change", "least_change_taken_as_resolved": "7%"}, "dielectric constant κ": {"bar": "missed, with an error in a change of 37% (45% among films), against a bar of 15% and 90% for predicting no change", "least_change_taken_as_resolved": "57%"}, "Tauc gap": {"bar": "missed, with an error in a change of 23%, against a bar of 9% and 39% for predicting no change", "least_change_taken_as_resolved": "26%"}, "mean bond length": {"bar": "missed, with an error in a change of 2.7% among films, against a bar of 2% and 22% for predicting no change", "least_change_taken_as_resolved": "4%"}, "mean coordination number": {"bar": "missed, with an error in a change of 13% (15% among films), against a bar of 10% and 69% for predicting no change", "least_change_taken_as_resolved": "17%"}}}, "atoms_in_the_cell": {"Al": 8, "Ge": 2, "O": 66, "Si": 25}, "density_g_per_cm3": 2.362, "youngs_modulus_gpa": 66.524, "mean_coordination": 3.971, "mean_bond_length_angstrom": 1.645, "formation_energy_ev_per_atom": -2.903, "static_dielectric_constant": 4.497, "refractive_index": 1.501, "tauc_gap_ev": 6.129, "bulk_modulus_gpa": 42.159, "shear_modulus_gpa": 26.889, "electronic_dielectric_constant": 2.221, "hse06_gap_between_levels_at_gamma_ev": 3.316, "failures": [], "structure_from_the_learned_potential": {"cubic_cell_side_angstrom": 11.522, "positions_angstrom": {"Al": [[0.728, 5.665, 3.697], [9.464, 7.721, 1.986], [3.267, 7.424, 2.982], [4.801, 7.957, 6.357], [6.21, 2.435, 9.191], [11.103, 6.8, 8.558], [7.097, 10.135, 2.246], [8.986, 11.149, 7.035]], "Ge": [[10.423, 1.557, 4.292], [8.813, 4.41, 8.368]], "O": [[7.127, 11.381, 1.04], [3.61, 0.058, 6.949], [1.421, 10.044, 3.209], [11.23, 5.55, 5.09], [4.04, 8.57, 7.769], [10.213, 0.362, 7.99], [7.515, 11.306, 7.946], [9.788, 4.393, 7.023], [3.111, 10.65, 9.261], [0.73, 5.619, 8.93], [11.431, 8.883, 5.039], [5.837, 1.883, 7.635], [7.652, 5.114, 11.286], [4.986, 1.242, 1.054], [10.863, 8.473, 2.54], [7.67, 10.899, 3.683], [3.215, 8.211, 1.465], [5.049, 3.223, 10.185], [3.959, 8.217, 4.455], [7.764, 3.343, 9.044], [3.737, 5.81, 2.609], [1.824, 4.356, 3.655], [10.163, 9.358, 0.054], [6.245, 3.874, 6.114], [4.478, 10.911, 4.478], [3.818, 3.101, 2.48], [4.191, 4.485, 4.748], [1.479, 7.342, 3.548], [2.144, 6.542, 11.098], [0.091, 0.78, 3.34], [7.299, 2.517, 0.478], [10.646, 7.348, 7.036], [5.141, 6.275, 6.488], [1.267, 0.597, 8.022], [6.495, 5.774, 4.316], [8.551, 6.712, 2.996], [6.487, 0.883, 10.2], [8.942, 1.732, 3.343], [0.232, 9.762, 7.427], [8.037, 10.306, 10.325], [8.126, 7.752, 10.579], [5.738, 9.279, 2.83], [8.8, 4.568, 4.587], [3.295, 1.777, 9.03], [1.314, 8.998, 11.457], [9.347, 5.772, 9.335], [3.761, 8.458, 10.419], [11.093, 8.016, 9.719], [4.461, 1.893, 5.37], [8.164, 8.927, 1.348], [6.958, 1.513, 5.204], [11.194, 5.452, 2.332], [9.819, 6.429, 0.46], [0.09, 10.671, 9.875], [2.592, 4.205, 9.928], [9.614, 3.838, 0.829], [0.323, 4.695, 11.321], [7.474, 4.391, 2.322], [2.545, 0.751, 2.173], [5.951, 9.052, 5.638], [2.892, 2.313, 0.087], [10.868, 2.954, 5.175], [9.326, 0.524, 5.417], [2.21, 0.581, 4.783], [5.632, 9.985, 9.363], [9.291, 9.539, 6.528]], "Si": [[4.12, 9.376, 9.146], [1.49, 5.303, 10.31], [10.747, 5.008, 0.906], [6.445, 1.129, 0.404], [11.502, 9.259, 10.625], [8.599, 9.177, 11.274], [0.52, 8.729, 3.576], [5.847, 2.295, 6.102], [5.483, 5.146, 5.42], [10.18, 4.424, 5.387], [7.98, 3.912, 0.888], [3.464, 2.887, 10.198], [2.833, 0.408, 8.323], [7.849, 5.401, 3.554], [3.703, 0.464, 5.397], [8.04, 0.753, 4.326], [10.74, 8.864, 6.499], [2.643, 8.045, 11.519], [8.654, 6.273, 10.809], [5.13, 9.422, 4.304], [0.045, 11.114, 8.316], [6.903, 10.939, 9.352], [3.535, 1.862, 1.494], [3.388, 4.426, 3.337], [1.611, 0.133, 3.352]]}}, "structure_relaxed_by_dft": {"cubic_cell_side_angstrom": 11.421, "positions_angstrom": {"Al": [[0.858, 5.647, 3.624], [9.404, 8.07, 2.25], [3.235, 7.529, 2.912], [4.525, 7.903, 6.169], [6.323, 2.222, 9.026], [10.842, 6.713, 8.542], [6.812, 10.096, 2.345], [8.999, 11.108, 6.943]], "Ge": [[10.241, 1.547, 4.109], [8.75, 4.212, 8.141]], "O": [[6.942, 11.189, 1.047], [2.81, 0.112, 6.792], [1.536, 10.068, 3.144], [11.245, 5.531, 5.006], [3.879, 8.521, 7.634], [10.126, 0.462, 7.998], [7.572, 10.924, 7.924], [9.831, 4.268, 6.868], [3.414, 10.744, 9.169], [0.603, 5.605, 9.015], [0.628, 9.012, 5.364], [6.025, 1.68, 7.447], [7.747, 4.754, 11.091], [4.872, 1.249, 0.949], [10.625, 8.768, 3.16], [7.457, 10.83, 3.763], [3.134, 8.281, 1.381], [5.166, 3.127, 9.921], [3.684, 8.34, 4.479], [7.948, 2.986, 8.909], [3.869, 5.969, 2.572], [2.14, 4.541, 3.863], [9.902, 8.782, 0.505], [6.179, 3.945, 6.231], [4.254, 11.047, 4.593], [3.609, 3.269, 2.068], [4.765, 4.204, 4.2], [1.445, 7.377, 3.416], [2.072, 6.391, 11.154], [11.331, 0.676, 3.106], [7.287, 2.342, 0.498], [10.771, 7.385, 7.0], [4.82, 6.219, 6.072], [1.158, 0.622, 8.849], [6.786, 5.858, 4.377], [8.786, 6.573, 2.769], [6.47, 0.694, 10.077], [8.745, 1.71, 3.195], [0.325, 9.755, 7.829], [8.002, 9.964, 10.374], [7.906, 7.379, 10.791], [5.35, 9.392, 2.85], [8.897, 4.426, 4.409], [3.326, 1.953, 8.586], [1.105, 8.783, 11.299], [9.129, 5.699, 9.034], [3.523, 8.363, 10.213], [10.506, 7.939, 9.678], [4.178, 2.058, 5.641], [7.845, 8.834, 1.592], [6.614, 1.726, 4.849], [11.369, 5.211, 2.225], [10.044, 5.958, 0.106], [10.898, 10.516, 10.187], [2.788, 4.352, 9.655], [9.67, 3.542, 0.969], [0.592, 4.231, 11.241], [7.453, 4.349, 2.256], [2.368, 0.873, 1.889], [5.735, 9.057, 5.605], [2.888, 2.26, 11.146], [10.939, 2.88, 4.936], [9.054, 0.753, 5.412], [2.048, 0.966, 4.481], [5.681, 9.597, 9.32], [9.614, 9.651, 6.283]], "Si": [[4.094, 9.276, 9.021], [1.526, 5.162, 10.25], [10.843, 4.689, 0.837], [6.345, 1.043, 0.361], [11.076, 9.004, 10.71], [8.302, 8.819, 11.415], [0.676, 8.823, 3.776], [5.714, 2.366, 6.045], [5.599, 5.128, 5.221], [10.256, 4.34, 5.247], [8.042, 3.695, 0.907], [3.559, 2.954, 9.839], [2.679, 0.498, 8.351], [7.987, 5.353, 3.427], [3.349, 0.697, 5.399], [7.804, 0.864, 4.259], [11.004, 8.926, 6.611], [2.51, 7.941, 11.391], [8.684, 5.981, 10.677], [4.854, 9.561, 4.362], [11.307, 11.073, 8.698], [6.922, 10.602, 9.321], [3.41, 1.93, 1.208], [3.566, 4.496, 3.146], [1.514, 0.275, 3.126]]}}, "run_times": ["melt and quench on the learned potential PET-MAD-S 1.6 (with VASP's single points, to correct its pressure), 6 runs (98 to 101 atoms): 7,465 to 9,747 s each on 4 vCPUs (AMD EPYC).", "r²SCAN+rVV10 relaxation in VASP, 6 runs (98 to 101 atoms): 456 to 2,684 s each on 16 vCPUs (AMD EPYC, Intel Xeon).", "r²SCAN response to a field in VASP, 4 runs (98 to 101 atoms): 985 to 1,857 s each on 16 vCPUs (AMD EPYC, Intel Xeon).", "r²SCAN response to a field in VASP (again, by damped steps, as the Born charges had missed their sum rule), 3 runs (98 to 101 atoms): 1,079 to 2,150 s each on 16 vCPUs (AMD EPYC, Intel Xeon).", "r²SCAN+rVV10 force constants in VASP, 4 runs (98 to 101 atoms): 909 to 1,466 s each on 16 vCPUs (AMD EPYC).", "r²SCAN+rVV10 elastic constants in VASP, 6 runs (98 to 101 atoms): 1,440 to 21,163 s each on 16 vCPUs (AMD EPYC, Intel Xeon).", "HSE06 levels in VASP, 4 runs (98 to 101 atoms): 104 to 380 s each on 16 vCPUs (AMD EPYC, Intel Xeon).", "r²SCAN optical spectrum in VASP, 4 runs (98 to 101 atoms): 369 to 807 s each on 16 vCPUs (AMD EPYC, Intel Xeon)."]}